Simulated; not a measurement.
{"formula": "La3Cu4Al2", "space_group": "C2/m", "property": "Bader charges", "method": {"name": "r²SCAN, with Bader's analysis of the density", "program": "our DFT code", "known_error": "In our tests on over 100 crystals, our DFT code's and VASP's mean charges of an element differed by 0.01 e in the median, and by about 0.3 e at most, in perchlorates, where our DFT code's match a calculation with all the electrons."}, "notes": ["Sites are numbered by element in the order of the structure's list, and are given only where an element's atoms differ by 0.05 e or more.", "A Bader charge is not an oxidation state: in a salt it's usually smaller, and in an alloy it also counts how the atoms share the space.", "Our own script averages the atoms' charges, and gives any maximum of the density on a bond between two like atoms of a non-metal or metalloid to those atoms.", "Electrons between the atoms, as in an electride, count as an atom's unless the density has a maximum there."], "values": {"mean_charges_e": {"La": 1.24, "Cu": -1.15, "Al": 0.44}, "charges_of_unlike_sites_e": {"La1": 1.34, "La2": 1.19}, "mean_basin_volumes_Å3": {"La": 24.7, "Cu": 20.8, "Al": 17.2}}, "structure": {"cell": {"a": 10.691, "b": 4.311, "c": 8.452, "beta": 99.89}, "sites": [["La", "2a", 0, 0, 0], ["La", "4i", 0.3719, 0, 0.6217], ["Cu", "4i", 0.0818, 0, 0.646], ["Cu", "4i", 0.2602, 0, 0.9217], ["Al", "4i", 0.3241, 0, 0.2177]], "relaxed_in": "r²SCAN", "starting_structure": "a calculated one from the Alexandria database"}, "ground_state": {"method": "r²SCAN", "program": "our DFT code", "energy_above_hull_meV_per_atom": 3, "magnetic_order": "none"}, "run_times": {"this_property": ["Our DFT code, r²SCAN single point with Bader charges (9 atoms, 480 k-points): 18 s on 16 vCPUs (AMD EPYC)."]}}